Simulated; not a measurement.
{"formula": "Nd2Co12P7", "space_group": "P-6", "property": "Bader charges", "method": {"name": "r²SCAN, with Bader's analysis of the density", "program": "our DFT code", "known_error": "In our tests on ten compounds of lanthanides with 4f in the core, our DFT code's charge on the lanthanide was 0.03 to 0.08 e higher than VASP's, and no other element's differed by more."}, "notes": ["Sites are numbered by element in the order of the structure's list, and are given only where an element's atoms differ by 0.05 e or more.", "A Bader charge is not an oxidation state: in a salt it's usually smaller, and in an alloy it also counts how the atoms share the space.", "Our own script averages the atoms' charges, and gives any maximum of the density on a bond between two like atoms of a non-metal or metalloid to those atoms.", "Electrons between the atoms, as in an electride, count as an atom's unless the density has a maximum there.", "The remaining notes are on the crystal's structure and ground state.", "Nd is calculated as trivalent, with its 4f electrons held in the core, so their moment and levels are left out. Its PAW file is pslibrary's, regenerated with an added f projector that was set by agreement with VASP.", "r²SCAN can give a metal moments that are too large, or that the real one lacks, and can choose the wrong order."], "structure": {"cell": {"a": 8.977, "c": 3.686}, "sites": [["Nd", "1a", 0, 0, 0], ["Nd", "1d", "1/3", "2/3", 0.5], ["Co", "3j", 0.0917, 0.3919, 0], ["Co", "3j", 0.3954, 0.2137, 0], ["Co", "3k", 0.0482, 0.762, 0.5], ["Co", "3k", 0.551, 0.1255, 0.5], ["P", "1e", "2/3", "1/3", 0], ["P", "3j", 0.0742, 0.6366, 0], ["P", "3k", 0.2683, 0.0416, 0.5]], "relaxed_in": "r²SCAN", "starting_structure": "a calculated one from the Materials Project"}, "values": {"mean_charges_e": {"Nd": 1.53, "Co": 0.15, "P": -0.69}, "charges_of_unlike_sites_e": {"Co1": 0.1, "Co2": 0.06, "Co3": 0.03, "Co4": 0.41, "P1": -0.46, "P2": -0.71, "P3": -0.76}, "mean_basin_volumes_Å3": {"Nd": 16.2, "Co": 10.5, "P": 14.1}}, "ground_state": {"method": "r²SCAN", "program": "our DFT code", "energy_above_hull_meV_per_atom": 0, "magnetic_order_without_4f_moments": "ferromagnetic"}, "run_times": {"this_property": ["Our DFT code, r²SCAN single point with Bader charges (21 atoms, 504 k-points, spin-polarised): 3.2 min on 16 vCPUs (AMD EPYC)."]}}